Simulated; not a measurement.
{"formula": "Ti2GeSi3", "space_group": "C222_1", "property": "barrier to an atom's migration", "of": {"atom": "Si", "mechanism": "interstitial", "path": "the easiest that leads in all three directions"}, "method": {"name": "r²SCAN in a supercell, on paths from nudged elastic bands in the learned potential PET-MAD", "program": "The DFT code, with UPET 0.3.1 and ASE 3.30 for the paths"}, "notes": ["The barrier is the least energy, above the lowest form of one isolated interstitial, at which the hops that were found join into one network in three directions. The energy to make the interstitial, its binding to other defects, and zero-point motion are left out.", "The supercell has 48 atoms and repeats every 9.6 Å, with the crystal's lattice held. The interstitial is neutral, since the crystal is a metal.", "The potential's own values, the hops' lengths and the size corrections come from structures that the learned potential PET-MAD relaxed and DFT didn't. The potential was trained on r²SCAN.", "Each energy has its own size correction, for the strain between the defect and its periodic copies, which the potential finds in a cell of 288 atoms.", "An element's sites are numbered in the order in which the structure lists them.", "Fixed settings of the search for hops, unless a run says otherwise: BFGS relaxes the defect's forms to 0.015 eV/Å or for 150 steps, whichever comes first. A band starts with 5 to 9 images between its ends, and has springs of 1 eV/Å² and the improved tangent. FIRE moves it to 0.3 eV/Å or for 25 steps, and then, with its top image climbing and looser limits for the others, to 0.04 eV/Å or for 80 steps. A band that passes a resting place is split there. A top image that hasn't settled is then moved on its own, by BFGS. A hop is given up if its ends relax to other places, if over 0.12 eV/Å is left on its top image, or if an atom jumps over 2.2 Å between images. In a larger cell BFGS relaxes each form and saddle to 0.01 eV/Å or for 110 steps, with a saddle kept from moving along its band. Any band still running 120 minutes into the search is stopped, and so is any relaxation at 180 minutes.", "Fixed settings of DFT's correction of a hop: it takes up to 10 quasi-Newton steps, which start from the potential's force constants and move no atom over 0.2 Å. They end once the next is predicted to change the energy by under 0.02 eV, or 0.06 after the last that is allowed, and that change is added. A saddle whose first forces reach 0.15 eV/Å (rms) is also tested by a step off it, if any step is left."], "caution": "Some of these results are doubtful; see the notes after them.", "structure": {"cell": {"a": 4.843, "b": 8.335, "c": 8.581}, "sites": [["Ti", "4a", 0.2472, 0, 0], ["Ti", "4b", 0, 0.751, 0.25], ["Ge", "4b", 0, 0.4146, 0.25], ["Si", "4b", 0, 0.0873, 0.25], ["Si", "8c", 0.244, 0.1638, 0.4968]], "relaxed_in": "r²SCAN", "starting_structure": "an ordered model of a disordered alloy, made by putting other elements into a structure from the Materials Project or the Crystallography Open Database and relaxing it with the learned potential PET-OMat"}, "values": {"barrier_in_all_three_directions_eV": 0.37, "hops_calculated_in_DFT": [{"between": "form A and form D", "atoms_move_by_Å": [2.4, 1.23], "saddle_above_the_lowest_form_eV": 0.36}, {"between": "form A and form C", "atoms_move_by_Å": [1.91, 1.83, 1.23, 1.18], "saddle_above_the_lowest_form_eV": 0.36}, {"between": "form B and form D", "atoms_move_by_Å": [2.75, 0.92, 0.91], "saddle_above_the_lowest_form_eV": 0.36}, {"between": "form A and form D", "atoms_move_by_Å": [2.08, 1.91, 1.23], "saddle_above_the_lowest_form_eV": 0.36}, {"between": "form A and form D", "atoms_move_by_Å": [1.86, 1.84, 1.18], "saddle_above_the_lowest_form_eV": 0.37}, {"between": "form A and form D", "atoms_move_by_Å": [1.99, 1.18], "saddle_above_the_lowest_form_eV": 0.37}, {"between": "form B and form D", "atoms_move_by_Å": [2.04, 1.86, 1.52, 0.91], "saddle_above_the_lowest_form_eV": 0.37}, {"between": "form A and form C", "atoms_move_by_Å": [2.55, 1.18, 1.18], "saddle_above_the_lowest_form_eV": 0.38}], "energy_above_the_lowest_form_eV": {"form A": 0.0, "form B": 0.05, "form C": 0.08}, "neighbours_of_the_atom_that_moves_farthest": {"at_the_limiting_saddle": "3 Si at 2.24 to 2.44 Å and 1 Ge at 2.27 Å", "nearest_other_atom_there": "Ti at 2.51 Å", "nearest_Si_when_it_is_on_its_lattice_site": "4 at 2.51 to 2.82 Å"}, "size_correction_in_the_barrier_eV": -0.08, "by_the_learned_potential_alone": {"barrier_in_all_three_directions_eV": 0.35, "energies_along_the_limiting_hop_without_size_correction_eV": [0.0, 0.11, 0.32, 0.44, 0.4, 0.3, 0.19], "limiting_hop_bows_by_Å": 0.1}}, "ground_state": {"method": "r²SCAN", "program": "dft", "energy_above_hull_meV_per_atom": 65, "magnetic_order": "none"}, "notes_on_the_results": {"notes": ["As the potential relaxes it, without DFT, the interstitial can rest in several forms. Form A is a pair of Si atoms 2.25 Å apart, in place of one on a site of Si2. Form B, which is 0.04 eV higher, is spread out, with 3 Si atoms off their sites in place of 2, whose sites span 2.82 Å. Form C, which is 0.09 eV higher, is a pair of Si atoms 2.26 Å apart, in place of one on a site of Si1. Form D, which is 0.19 eV higher, is at (0.22, 0.52, 0.84), with 3 Si at 2.22 to 2.32 Å and 1 Ge at 2.32 Å (1 atom of Ge has moved 1.1 Å).", "On the potential's interstitial and saddle, r²SCAN found forces of 0.12 eV/Å (rms). Relaxing them in r²SCAN moved atoms by up to 0.07 Å. That took 1 step for the interstitial and 1 step for the saddle.", "The easiest path, which crosses the crystal along a, takes 0.06 eV, by a calculation that rests partly on structures which only the potential relaxed.", "In the supercell the potential has 0.07 eV for the saddle that limits its own easiest path, and on the same structures, with no atom moved, a second potential, PET-OMat, has 0.10 eV.", "The search follows a limited number of forms and hops, and can miss a lower path. Of 40 candidate hops, 27 were followed to a saddle, and 8 of those proved to be several hops in a row."]}, "run_times": {"this_property": ["The learned potential PET-MAD, relaxations and nudged elastic bands for an interstitial's hops (49 atoms, at least 27 paths, minima and saddles relaxed again with 289 atoms): 28 min on 16 vCPUs (Intel Xeon).", "The learned potential PET-MAD, finite-difference Hessian to precondition DFT's steps, 11 runs (49 atoms): 38 to 57 s each on 4 vCPUs (AMD EPYC), summing to 8.2 min.", "r²SCAN single point, 22 runs (49 atoms, 105 k-points): 70 s to 1.8 min each on 16 vCPUs (AMD EPYC), summing to 33 min.", "Together these used 17 vCPU-hours."]}}